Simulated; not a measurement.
{"formula": "Sc3RuPd2Ga3", "space_group": "P-62m", "property": "Bader charges", "method": {"name": "r²SCAN, with Bader's analysis of the density", "program": "our DFT code", "known_error": "In our tests on over 100 crystals, our DFT code's and VASP's mean charges of an element differed by 0.01 e in the median, and by about 0.3 e at most, in perchlorates, where our DFT code's match a calculation with all the electrons."}, "notes": ["A Bader charge is not an oxidation state: in a salt it's usually smaller, and in an alloy it also counts how the atoms share the space.", "Our own script averages the atoms' charges, and gives any maximum of the density on a bond between two like atoms of a non-metal or metalloid to those atoms.", "Electrons between the atoms, as in an electride, count as an atom's unless the density has a maximum there."], "structure": {"cell": {"a": 7.348, "c": 3.241}, "sites": [["Sc", "3f", 0.3832, 0, 0], ["Ru", "1a", 0, 0, 0], ["Pd", "2d", "1/3", "2/3", 0.5], ["Ga", "3g", 0.722, 0, 0.5]], "relaxed_in": "r²SCAN", "starting_structure": "a calculated one from the Open Quantum Materials Database"}, "values": {"mean_charges_e": {"Sc": 1.57, "Ru": -1.11, "Pd": -1.45, "Ga": -0.23}, "mean_basin_volumes_Å3": {"Sc": 10.8, "Ru": 20.6, "Pd": 23.1, "Ga": 17.4}}, "ground_state": {"method": "r²SCAN", "program": "our DFT code", "energy_above_hull_meV_per_atom": 2, "magnetic_order": "none"}, "run_times": {"this_property": ["Our DFT code, r²SCAN single point with Bader charges (9 atoms, 735 k-points): 35 s on 4 vCPUs (AMD EPYC)."]}}